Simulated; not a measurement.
{"fragment": "SiH3SiH2", "formula": "Si2H5", "covered_by": "acac*, 3 in the cell, or 1.9 a nm²", "abbreviations": {"acac": "acetylacetonate, C5H7O2"}, "face": "Rh(111)", "about": "Part of a network of reactions for the thermal atomic layer deposition of Rh on itself. The slab was cut from the crystal at rev-vdW-DF2's lattice (a = 3.811 Å), and is 6.6 Å thick, with its lowest 50% of atoms held. In rev-vdW-DF2's tests of this slab with Cl, CO and an adatom, a finer k-mesh than the energies' moved an energy of adsorption by up to 0.01 eV (0.6%), a wider cell (where the site was the same) by 0.04 eV (2.1%), and more held layers by 0.06 eV (3.0%), where the percentages are of those energies' mean size. The clean slab has no moment in rev-vdW-DF2, but r²SCAN+rVV10 has a magnetic state that is 3 meV an atom lower, which isn't used.", "method": "Plane-wave PAW DFT in our DFT code. rev-vdW-DF2 made the structures and vibrations, from starts that learned potentials proposed, and r²SCAN+rVV10, optB88-vdW and RPBE are single points on those structures. optB88-vdW is close kin to rev-vdW-DF2, so their agreement shows little. RPBE has no dispersion, so it binds large fragments too weakly, to the slab and to each other. A star marks what is adsorbed. Energies are electronic, with no zero-point energy unless they say so. PET-MAD ran with D3 dispersion. The slab is Rh100, with its lowest 50 atoms held, in a cell of 1.57 nm² by 25 Å, with a dipole correction. Its k-mesh is 2×2 shifted for structures and 3×3 for energies, which are extrapolated from a Gaussian smearing of 0.2 eV. Each energy had a search for lower electronic states. rev-vdW-DF2's also tested for a magnet, and the other methods have spin only where it found one. In a bond or a structure the slab's atoms are marked (s) and the layer's (l), and z is from the slab's highest atom under the layer alone. Atoms count as bonded within 1.22 times the sum of their covalent radii plus 0.1 Å, and hollows of different stacking aren't told apart. Wavenumbers are with the slab held still, so by the reduced mass the stretch of a bond to one of its atoms is too low, by up to about half where that atom is much the lighter. The layer is held still too, so the stretch of a heavy atom's bond to one of its light atoms can be several times too low. The layer's copies are spectators, and whatever the equation names is added to them. Every structure has that same count, which stay whole on the slab but are arranged anew, and its energy is taken against the layer alone, as its own search arranged it, which needn't be the lowest way. What is added can squeeze the spectators into the rest of a small cell, which can cost more than on a wide face at this coverage. Only a metal atom that is added, bare or in a complex, may bond to spectators, and not if one of its ligands is their like. Any other bond to one counts as another species, and so as another step. Whether such a layer would form, or last at a process's temperature, isn't tested here.", "the_layer_alone_in_rev-vdW-DF2": {"copies_by_their_bonds": {"C to 1 Rh (×3); O to 1 Rh; O to 2 Rh": 3}}, "known_errors": ["Against 9 binding energies of H, O and small molecules on Ru, Rh and Ir, derived from measurements, the mean absolute error was 0.33 eV (29% of the mean size) in rev-vdW-DF2, 0.49 (43%) in r²SCAN+rVV10, 0.33 (29%) in optB88-vdW and 0.29 (25%) in RPBE. In rev-vdW-DF2, all of them were too strong. RPBE's error is mostly that of NH₃ and two alkanes, which it binds too weakly or not at all. In rev-vdW-DF2, 7 differences between them of over 0.2 eV (0.61 on average) were 25% off, and 100% had the right sign. So rev-vdW-DF2 missed our pass mark (0.2 eV and 25%, with differences under 50% off and 85% right in sign). Trends between faces are barely tested. No measured case had a halogen, a precursor or a large ligand, or was on Mo or a compound.", "That check is of clean faces. Among spectators only two values were checked, water's binding among O on Ru and CO's barrier to burning among O on Rh (with 0.44 of a layer, against the measured 0.5), and the mean absolute error was 0.18 eV (20% of the mean size) in rev-vdW-DF2, 0.33 (37%) in r²SCAN+rVV10, 0.18 (21%) in optB88-vdW and 0.27 (30%) in RPBE. These are too few for a pass.", "A lower arrangement may exist. A fragment that is no step's reactant has seldom had such a start.", "Of 161 random states and tops on covered faces, a search twice as long from another seed found one lower by over 0.1 eV for 29 (18%), by 1.12 eV at most, and only a higher one for 25. It found one for 1 of the 2 that had none.", "In 14 random cases with no spin in the narrower cells, VASP's r²SCAN+rVV10 gave the saddles' heights over their two ends within 0.008 eV of this program's on average (1.0% of their mean size), and 0.04 eV at worst."], "search": "The learned potential PET-MAD relaxed 56 starts, and then 32 changes to the lowest. Some were set aside, as it broke up (42 starts); it bonded to a spectator (4 starts); a spectator broke up (2 starts). Another learned potential relaxed the lowest again. DFT relaxed 3 of the proposed structures.", "reaction": "2 SiH4(g) → SiH3SiH2* + 1.5 H2(g)", "its_energy_eV": {"covered": {"rev-vdW-DF2": -3.86, "r²SCAN+rVV10": -4.51, "optB88-vdW": -3.53, "RPBE": -2.47, "range": "2.04 eV, 57% of their mean size (0.98 eV without RPBE)", "signs": "agree"}}, "in_rev-vdW-DF2": {"bonded": "Si to 3 Rh (×2); H to 1 Rh (×3)", "bonds_to_the_slab_Å": {"Si1–Rh(s)": [2.26, 2.31, 2.34], "H3–Rh(s)": [1.63], "Si4–Rh(s)": [2.29, 2.3, 2.32], "H6–Rh(s)": [1.61], "H7–Rh(s)": [1.62]}, "own_bonds_Å": {"Si1–H2": 1.5, "Si1–H3": 1.89, "Si1–Si4": 2.92, "Si4–H5": 1.5}, "bader_charge_e": 1.56, "bader_charges_e": {"Si1": 1.6, "H2": -0.62, "H3": -0.2, "Si4": 1.73, "H5": -0.63, "H6": -0.16, "H7": -0.17}, "work_function_eV": {"the_layer_alone": 4.37, "with_it": 4.15}, "wavenumbers_cm-1": "183 206 221 267 292 322 367 371 412 421 452 456 566 634 672 682 1798 1838 1880 2083 2121", "to_the_nearest_spectators_Å": ["H3–O(l) 2.62", "Si1–H(l) 2.98", "Si1–O(l) 3.61"], "structure_Å": "Si1 0.00 0.00 1.54; H2 0.04 0.03 3.05; H3 -1.68 -0.87 1.56; Si4 -1.51 2.50 1.56; H5 -1.53 2.55 3.05; H6 -1.74 4.41 1.44; H7 -3.21 1.57 1.54; Rh(s) -1.53 -0.75 -0.06; Rh(s) -0.10 1.66 -0.05; Rh(s) 1.28 -0.74 -0.17; Rh(s) -2.92 1.61 -0.05; Rh(s) -1.52 4.05 -0.12; O(l) -3.15 -3.00 1.95; H(l) 0.65 -2.13 3.53; O(l) 3.22 1.60 1.90"}, "notes": ["On the clean face it relaxed to SiHSiH* + 3 H*.", "Some of the clean face's values are from a cell of another width."], "doubts": ["Some of these results are doubtful; see the notes after them."], "notes_on_the_results": {"doubts": ["In rev-vdW-DF2 2 of 3 starts of SiH3SiH2* didn't stay as they were. The lowest of those became 2 SiH2* + H*, 0.04 eV above the given state, which may be short-lived."]}, "run_times": ["a search for a fragment's layers with the learned potential PET-MAD (226 atoms): 5,466 s on 16 vCPUs (AMD EPYC).", "anneals by molecular dynamics, and relaxations with a learned potential, and not DFT (142 atoms): 129 s on one shared H100.", "relaxations with a learned potential, and not DFT, 2 runs (142 to 149 atoms): 1 to 2 s each on one shared H100.", "rev-vdW-DF2 relaxation of a slab in our DFT code, 7 runs (142 to 149 atoms): 173 to 502 s each on 16 vCPUs (AMD EPYC).", "a run of our DFT code that needed more memory (142 atoms): 953 s on 16 vCPUs (AMD EPYC).", "rev-vdW-DF2 single point on a slab in our DFT code, with a search for lower electronic states (142 atoms): 484 s on 32 vCPUs (AMD EPYC).", "a search for a fragment's poses with the learned potential PET-MAD (107 atoms): 340 s on 16 vCPUs (AMD EPYC).", "a search for a fragment's poses among spectators with the learned potential PET-MAD (149 atoms): 865 s on 16 vCPUs (AMD EPYC).", "rev-vdW-DF2 single point on a slab in our DFT code, with a search for lower electronic states, 3 runs (142 to 149 atoms): 87 to 1,439 s each on 16 vCPUs (AMD EPYC).", "r²SCAN+rVV10 single point on a slab in our DFT code, with a search for lower electronic states, 2 runs (142 to 149 atoms): 516 to 1,406 s each on 16 vCPUs (AMD EPYC, Intel Xeon).", "optB88-vdW single point on a slab in our DFT code, with a search for lower electronic states, 2 runs (142 to 149 atoms): 153 to 168 s each on 16 vCPUs (AMD EPYC).", "RPBE single point on a slab in our DFT code, with a search for lower electronic states, 2 runs (142 to 149 atoms): 143 to 198 s each on 16 vCPUs (AMD EPYC, Intel Xeon).", "rev-vdW-DF2 force constants of an adsorbate by finite differences in our DFT code, 2 runs (149 atoms): 2,003 to 2,616 s each on 16 vCPUs (Intel Xeon)."]}